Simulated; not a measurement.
{"formula": "RbLiAc2S4", "space_group": "Cmcm", "property": "orbital make-up of the electronic states", "method": {"name": "r²SCAN+rVV10, with Löwdin's projections of the states", "program": "our DFT code", "known_error": "In our tests on 61 crystals, our DFT code and VASP agreed within 0.05 eV on a centre and 1 point on a share nine times in ten, but another choice of orbitals often changes a share by 10 to 60% of itself, and typically moves a centre by 0.1 eV, or by 0.3 for an early metal's d and 0.7 for a metal's p."}, "notes": ["Our DFT code projects the states on free atoms' orbitals, made orthogonal by Löwdin's method, and our own script averages over energy, so counts and shares are approximate.", "A shell's centre is the mean energy of the middle 80% of its filled states, over all its element's atoms, and its marks are the means around their 10% and 90% points. Its count includes its share of the bonds, so a formally empty shell has one too.", "Energies are from the valence-band top, and states are counted down to −12 eV, or −17 for Rb 4p, Ac 6d and S 3p. A shell may have gaps between its marks, so its centre is a mean and needn't be a level. Weight in a distant band can pull a mark far out, and the centre too.", "The shares of the highest filled and the lowest empty state are means over any states that are degenerate with them. Those within 0.3 eV can differ, since a flatter band nearby can outweigh that state.", "The rest of the states lies in shells that aren't named, such as most elements' outer s, or in no orbital, as between the atoms. Most metals' empty p shells aren't projected on, so their neighbours' counts and shares take in part of that weight.", "The d shell of Ac is wide enough to take in part of the neighbours' states, so its weight in the filled states can be too high.", "The f shell of Ac is empty in the free atom, so its count is mixed in from other states, and its weight in the filled states depends much on the projection.", "r²SCAN puts the empty f levels of Ac too low, so their share of the lowest empty states can be too high.", "These states are calculated without spin–orbit coupling, which would split Rb 4p.", "The remaining notes are on the crystal's structure and ground state.", "The gap in r²SCAN+rVV10 is typically 20 to 30% too narrow, by our tests."], "values": {"filled_shells": {"Rb 4p": {"electrons_per_atom": 6.0, "centre_eV": -9.65, "lower_mark_eV": -10.0, "upper_mark_eV": -9.5}, "Ac 6d": {"electrons_per_atom": 1.8, "centre_eV": null, "lower_mark_eV": null, "upper_mark_eV": -0.7}, "Ac 5f": {"electrons_per_atom": 0.5, "centre_eV": -1.82, "lower_mark_eV": -10.2, "upper_mark_eV": -0.3}, "S 3p": {"electrons_per_atom": 4.8, "centre_eV": -1.05, "lower_mark_eV": -2.1, "upper_mark_eV": -0.3}}, "shares_within_0.3_eV_of_the_valence_band_top_percent": {"S 3p": 89, "Ac 5f": 5, "Ac 6d": 2, "the rest": 4}, "shares_within_0.3_eV_of_the_conduction_band_bottom_percent": {"Ac 6d": 79, "S 3p": 7, "Ac 5f": 4, "the rest": 10}, "shares_of_the_highest_filled_state_percent": {"S 3p": 91, "Ac 5f": 6, "the rest": 3}, "shares_of_the_lowest_empty_state_percent": {"Ac 6d": 80, "S 3p": 5, "Ac 5f": 2, "the rest": 12}}, "structure": {"cell": {"a": 4.367, "b": 14.518, "c": 14.778}, "sites": [["Rb", "4c", 0, 0.1058, 0.25], ["Li", "4c", 0, 0.8329, 0.25], ["Ac", "8f", 0, 0.3665, 0.06], ["S", "4a", 0, 0, 0], ["S", "4c", 0, 0.4214, 0.25], ["S", "8f", 0, 0.2603, 0.6127]], "relaxed_in": "r²SCAN+rVV10", "starting_structure": "a calculated one from the Alexandria database"}, "ground_state": {"method": "r²SCAN+rVV10", "program": "our DFT code", "energy_above_hull_meV_per_atom": 26, "magnetic_order": "none"}, "notes_on_the_results": {"notes": ["Part of Ac 6d lies far down, among the s bands, which pull its lower mark down to −11.0 eV, and can pull its centre too, which comes out at −2.94 eV, so neither is given as a value.", "The highest energy at which Rb 4p holds most of the states is −9.42 eV, and the next band begins 6.90 eV above that."]}, "run_times": {"this_property": ["Our DFT code, r²SCAN+rVV10 single point with density of states (16 atoms, 108 k-points, 676-point k-mesh for the density of states): 73 s on 16 vCPUs (Intel Xeon)."]}}